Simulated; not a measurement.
{"formula": "Sr2AgAu3In4", "space_group": "P-4m2", "property": "Mössbauer parameters", "of": {"nucleus": "197Au"}, "method": {"name": "r²SCAN", "program": "dft", "known_error": "Those of linear gold(I) were 11 to 38% too small, and those of square-planar gold(III) up to 1.9 mm/s off, most of all where the measured one is near zero."}, "notes": ["Spin–orbit coupling is left out, which can move the gradients at and beside Au and In. In our tests it moved some heavy elements' by next to nothing, and Bi's in Bi₂Se₃ by over half.", "The line was fitted to shifts from −1.47 to +2.45 mm/s, so one outside that range may be further off."], "caution": "Some of these results are doubtful; see the notes after them.", "structure": {"cell": {"a": 4.656, "c": 11.516}, "sites": [["Sr", "2g", 0, 0.5, 0.2476], ["Ag", "1a", 0, 0, 0], ["Au", "1b", 0.5, 0.5, 0], ["Au", "2g", 0, 0.5, 0.6364], ["In", "1c", 0.5, 0.5, 0.5], ["In", "1d", 0, 0, 0.5], ["In", "2g", 0, 0.5, 0.8717]], "relaxed_in": "r²SCAN", "starting_structure": "a calculated one from the Alexandria database"}, "values": {"sites": {"Au1": {"isomer_shift_mm_per_s": null, "quadrupole_splitting_mm_per_s": 0.07, "Vzz_1e21_V_per_m2": 0.62, "asymmetry": 0, "Vzz_axis": "along c"}, "Au2": {"isomer_shift_mm_per_s": null, "quadrupole_splitting_mm_per_s": -0.17}}}, "ground_state": {"method": "r²SCAN", "program": "dft", "energy_above_hull_meV_per_atom": 26, "magnetic_order": "none"}, "notes_on_the_results": {"notes": ["The parameters are for atoms at rest. Velocities are for the γ ray of 77.3 keV. The splitting has the sign of eQVzz, for the ground level's tabulated quadrupole moment Q of +547 mb (Stone, IAEA, INDC(NDS)-0833, 2021). A site's number counts its element's sites in the structure's order.", "At Au1 the isomer shift comes out as +3.48 mm/s.", "At Au1, a coarser mesh of k-points changes the quadrupole splitting by 0.01 mm/s.", "At Au2 the isomer shift comes out as +4.20 mm/s.", "At Au2, a coarser mesh of k-points changes the quadrupole splitting by 0.05 mm/s.", "So its gradient, in 10²¹ V/m², isn't given as a value: Vzz = −1.58 along c (towards a neighbouring In) and η = 0.33.", "By Löwdin's projections in the DFT code, Au1's d orbitals hold 9.66 electrons, and dxy + dx²−y² − (dxz + dyz)/2 − dz² is +0.01, with z along the axis of Vzz; Au2's d orbitals hold 9.63 electrons, and dxy + dx²−y² − (dxz + dyz)/2 − dz² is 0.00, with z along the axis of Vzz. These counts move charge from anions to cations, so they compare only between sites with like neighbours, and to about 0.03 electron. A positive imbalance makes Vzz more positive, but uneven p orbitals, which aren't counted, often outweigh it.", "The isomer shift is against a source in Pt, from the density at the nucleus by a straight line that is fitted to the measured shifts of 12 sites. It misses those by nearly a fifth of their range, so the shift isn't given as a value."]}, "run_times": {"this_property": ["r²SCAN single point with electric field gradients (10 atoms, 1,620 k-points): 1.7 min on 4 vCPUs (Intel Xeon).", "r²SCAN single point with electric field gradients on a coarser k-mesh as a check (10 atoms, 768 k-points): 41 s on 4 vCPUs (Intel Xeon).", "r²SCAN single point (10 atoms, 384 k-points): 40 s on 4 vCPUs (AMD EPYC).", "Together these used 12 vCPU-minutes."]}}